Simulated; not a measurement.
{"material": "monolayer WSe₂ on TiS₂", "family": "contacts to monolayer semiconductors", "design": {"channel": "WSe2", "contact": "TiS2", "face": null}, "system": "monolayer WSe₂ on TiS₂", "channel": "WSe₂", "contact": "TiS₂", "contact_structure": "1T", "contact_face": "(0001)", "method": "One unstrained sheet on a slab of the contact, relaxed in r²SCAN+rVV10 by our DFT code, with 0.1 eV of Gaussian smearing, from a structure that the learned potential PET-MAD had chosen and relaxed. The free sheet's HSE06 band edges, with spin–orbit shifts from r²SCAN in VASP, are placed by the electrostatic potential at the sheet's innermost atoms. The values are the cells' weighted mean.", "check_against_measurements": {"summary": "Against published spectra of 18 monolayers on clean conductors (such as those of Bruix et al.), hole barriers were 0.20 eV off (root mean square, and 0.64 at worst), and the change from one channel to another 0.13 eV off, while three monolayer transistors' electron barriers (Xing et al. and Liu et al.) were 0.16 to 0.63 eV under the calculated ones. The change from one contact to another is much less sure: in those spectra it was 0.23 eV off, no better than predicting no change (0.20), and in devices, mostly of thicker flakes that were calculated as one sheet, it was 0.34 eV off against 0.42, a gain that rests on one laboratory's series, with only 5 of 14 large calculated changes measured at half their size or more. One more measured contact gave no result, as its relaxation didn't settle. A later comparison, with one spectrum each of MoSSe, WSSe, PtTe₂, phosphorene, arsenene and PbI₂ (such as that of Sakano et al.), was worse: their hole barriers were 0.38 eV off (0.73 for phosphorene), and a change of channel 0.41 eV, against 0.73 for predicting none. Beyond those, only the dichalcogenides of Mo and W, PtSe₂, InSe and GaSe were compared. The other properties, the metallic compounds and most of the other contacts weren't.", "properties": {"electron barrier": {"bar": "missed, with an error of 0.23 eV in a change of contact in spectra, against 0.20 for predicting no change, though it met the bar in devices and, over all the spectra, for a change of channel", "least_change_taken_as_resolved": "0.45 eV"}, "hole barrier": {"bar": "missed, with an error of 0.23 eV in a change of contact in spectra, against 0.20 for predicting no change, though it met the bar in devices and, over all the spectra, for a change of channel", "least_change_taken_as_resolved": "0.45 eV"}}, "failed": {"a barrier's change between two contacts, against spectra": "an error in a change of 0.23 eV, against a bar of 0.40 and 0.20 for predicting no change, though it beat that against devices"}}, "limits": "This is an ideal, clean and static contact to an undoped sheet, unlike a metal that is evaporated straight onto one. The free sheet's edges are moved rigidly, which leaves out the contact's screening of the gap and the mixing of their states. Barriers read from transistors can be far lower. Only pure Fe, Co and Ni have spin, and no charge density wave is looked for, though a contact's free top layer can relax into one. The sheet can shift one thin slab's work function by up to about 0.3 eV.", "caution": "Some of these results are doubtful; see the notes after them.", "definitions": "The electron barrier is the sheet's conduction edge less the Fermi level, and the hole barrier the Fermi level less its valence edge. The spacing is between the two facing planes of atoms. The work of separation parts the two without letting either relax.", "free_sheet": {"structure": "2H", "lattice_A": [3.299, 3.299], "ionisation_energy_eV": 5.229, "electron_affinity_eV": 3.48}, "values": {"electron_barrier_eV": 1.872, "hole_barrier_eV": -0.123, "work_function_of_slab_underside_eV": 5.932, "vacuum_level_change_on_adding_sheet_eV": -0.569, "rigid_work_of_separation_J_per_m2": 0.301, "spacing_between_outer_planes_A": 3.333}, "cells": [{"contact_thickness": "2 layers", "contact_strains": [0.0068, 0.0068], "area_A2": 122.51, "weight": 0.828, "values": {"electron_barrier_eV": 1.869, "hole_barrier_eV": -0.12, "work_function_of_slab_underside_eV": 5.939, "vacuum_level_change_on_adding_sheet_eV": -0.579, "rigid_work_of_separation_J_per_m2": 0.293, "spacing_between_outer_planes_A": 3.361}, "largest_force_eV_per_A": 0.003, "structure_from_learned_potential": {"cell_A": [[-3.299, 11.427, 0.0], [-8.247, -8.57, 0.0], [0.0, 0.0, 29.346]], "symbols": ["W", "Se", "Se", "W", "Se", "Se", "W", "Se", "Se", "W", "Se", "Se", "W", "Se", "Se", "W", "Se", "Se", "W", "Se", "Se", "W", "Se", "Se", "W", "Se", "Se", "W", "Se", "Se", "W", "Se", "Se", "W", "Se", "Se", "W", "Se", "Se", "S", "S", "S", "S", "S", "S", "S", "S", "S", "S", "S", "S", "Ti", "Ti", "Ti", "Ti", "Ti", "Ti", "Ti", "Ti", "Ti", "Ti", "Ti", "Ti", "S", "S", "S", "S", "S", "S", "S", "S", "S", "S", "S", "S", "S", "S", "S", "S", "S", "S", "S", "S", "S", "S", "S", "S", "Ti", "Ti", "Ti", "Ti", "Ti", "Ti", "Ti", "Ti", "Ti", "Ti", "Ti", "Ti", "S", "S", "S", "S", "S", "S", "S", "S", "S", "S", "S", "S"], "positions_A": [[-9.296, 3.578, 20.678], [-9.3, 5.482, 22.342], [-9.297, 5.482, 19.008], [-10.95, 6.434, 20.676], [-10.952, 8.337, 22.343], [-10.954, 8.335, 19.009], [-12.605, 9.284, 20.679], [-12.598, 11.191, 22.344], [-12.604, 11.184, 19.017], [-7.656, 6.438, 20.676], [-7.656, 8.342, 22.343], [-7.653, 8.348, 19.012], [-9.306, 9.292, 20.675], [-9.3, 11.197, 22.338], [-9.299, 11.192, 19.004], [-10.951, 12.143, 20.674], [-10.946, 14.05, 22.338], [-10.95, 14.043, 19.005], [-6.007, 9.298, 20.681], [-6.004, 11.203, 22.341], [-5.991, 11.202, 19.01], [-7.652, 12.15, 20.669], [-7.654, 14.053, 22.334], [-7.65, 14.054, 19.001], [-9.304, 15.004, 20.668], [-9.306, 16.906, 22.339], [-9.309, 16.915, 19.006], [-2.704, 9.288, 20.686], [-2.7, 11.197, 22.345], [-2.693, 11.19, 19.02], [-4.349, 12.152, 20.678], [-4.354, 14.055, 22.34], [-4.344, 14.052, 19.006], [-6.004, 15.004, 20.67], [-6.008, 16.904, 22.341], [-6.011, 16.909, 19.01], [-7.659, 17.86, 20.678], [-7.657, 19.766, 22.346], [-7.655, 19.771, 19.023], [-0.014, 0.008, 15.63], [-1.641, 5.738, 15.653], [-2.481, 2.385, 15.661], [-3.303, -0.956, 15.642], [-4.117, -4.279, 15.652], [-4.117, 8.108, 15.618], [-4.939, 4.774, 15.656], [-5.779, 1.444, 15.66], [-6.597, -1.89, 15.661], [-7.426, -5.226, 15.663], [-8.256, 3.827, 15.655], [-9.079, 0.504, 15.634], [-1.927, 0.482, 14.239], [-3.56, 6.195, 14.239], [-4.394, 2.866, 14.248], [-5.219, -0.469, 14.249], [-6.044, -3.802, 14.247], [-2.746, -2.86, 14.221], [-6.869, 5.244, 14.25], [-7.693, 1.919, 14.244], [-8.508, -1.414, 14.238], [-1.094, 3.818, 14.26], [-6.877, -7.13, 14.237], [-2.745, 9.533, 14.209], [-1.385, -1.414, 12.83], [-3.02, 4.291, 12.851], [-3.858, 0.965, 12.847], [-4.684, -2.371, 12.845], [-5.5, -5.699, 12.85], [-5.499, 6.666, 12.84], [-6.321, 3.347, 12.849], [-7.145, 0.016, 12.846], [-7.972, -3.324, 12.853], [-0.558, 1.924, 12.848], [-9.618, 2.404, 12.835], [-2.192, 7.624, 12.834], [0.0, 0.0, 9.804], [-1.649, 5.714, 9.804], [-2.474, 2.381, 9.804], [-3.299, -0.952, 9.804], [-4.124, -4.285, 9.804], [-4.124, 8.094, 9.804], [-4.948, 4.761, 9.804], [-5.773, 1.428, 9.804], [-6.598, -1.904, 9.804], [-7.422, -5.238, 9.804], [-8.247, 3.809, 9.804], [-9.072, 0.476, 9.804], [-1.924, 0.476, 8.403], [-3.574, 6.19, 8.403], [-4.398, 2.857, 8.403], [-5.223, -0.476, 8.403], [-6.048, -3.809, 8.403], [-2.749, -2.857, 8.403], [-6.872, 5.238, 8.403], [-7.697, 1.904, 8.403], [-8.522, -1.428, 8.403], [-1.1, 3.809, 8.403], [-6.872, -7.142, 8.403], [-2.749, 9.523, 8.403], [-1.374, -1.428, 7.0], [-3.024, 4.285, 7.0], [-3.849, 0.952, 7.0], [-4.673, -2.381, 7.0], [-5.498, -5.714, 7.0], [-5.498, 6.666, 7.0], [-6.323, 3.333, 7.0], [-7.147, 0.0, 7.0], [-7.972, -3.333, 7.0], [-0.55, 1.904, 7.0], [-9.621, 2.381, 7.0], [-2.199, 7.618, 7.0]]}, "structure_after_dft": {"cell_A": [[-3.299, 11.427, 0.0], [-8.247, -8.57, 0.0], [0.0, 0.0, 29.346]], "symbols": ["W", "Se", "Se", "W", "Se", "Se", "W", "Se", "Se", "W", "Se", "Se", "W", "Se", "Se", "W", "Se", "Se", "W", "Se", "Se", "W", "Se", "Se", "W", "Se", "Se", "W", "Se", "Se", "W", "Se", "Se", "W", "Se", "Se", "W", "Se", "Se", "S", "S", "S", "S", "S", "S", "S", "S", "S", "S", "S", "S", "Ti", "Ti", "Ti", "Ti", "Ti", "Ti", "Ti", "Ti", "Ti", "Ti", "Ti", "Ti", "S", "S", "S", "S", "S", "S", "S", "S", "S", "S", "S", "S", "S", "S", "S", "S", "S", "S", "S", "S", "S", "S", "S", "S", "Ti", "Ti", "Ti", "Ti", "Ti", "Ti", "Ti", "Ti", "Ti", "Ti", "Ti", "Ti", "S", "S", "S", "S", "S", "S", "S", "S", "S", "S", "S", "S"], "positions_A": [[-9.294, 3.578, 20.638], [-9.299, 5.484, 22.301], [-9.296, 5.482, 18.965], [-10.947, 6.433, 20.633], [-10.95, 8.336, 22.301], [-10.956, 8.336, 18.964], [-12.603, 9.284, 20.64], [-12.596, 11.189, 22.308], [-12.607, 11.186, 18.981], [-7.653, 6.44, 20.635], [-7.658, 8.343, 22.303], [-7.652, 8.35, 18.97], [-9.306, 9.293, 20.634], [-9.3, 11.196, 22.299], [-9.303, 11.195, 18.965], [-10.95, 12.144, 20.636], [-10.945, 14.051, 22.3], [-10.949, 14.046, 18.968], [-6.006, 9.298, 20.645], [-6.003, 11.204, 22.305], [-5.994, 11.202, 18.976], [-7.652, 12.151, 20.632], [-7.653, 14.054, 22.297], [-7.651, 14.054, 18.962], [-9.301, 15.006, 20.631], [-9.307, 16.908, 22.301], [-9.306, 16.917, 18.969], [-2.702, 9.289, 20.65], [-2.697, 11.199, 22.309], [-2.694, 11.19, 18.983], [-4.346, 12.15, 20.642], [-4.35, 14.056, 22.301], [-4.346, 14.05, 18.967], [-6.002, 15.002, 20.633], [-6.006, 16.904, 22.304], [-6.012, 16.909, 18.973], [-7.657, 17.862, 20.642], [-7.656, 19.767, 22.312], [-7.655, 19.772, 18.989], [-0.011, 0.005, 15.597], [-1.643, 5.726, 15.613], [-2.48, 2.382, 15.615], [-3.303, -0.955, 15.604], [-4.117, -4.288, 15.619], [-4.117, 8.098, 15.588], [-4.939, 4.764, 15.61], [-5.775, 1.438, 15.615], [-6.595, -1.894, 15.625], [-7.428, -5.231, 15.63], [-8.249, 3.819, 15.615], [-9.072, 0.495, 15.598], [-1.929, 0.483, 14.203], [-3.57, 6.192, 14.202], [-4.398, 2.863, 14.207], [-5.226, -0.471, 14.211], [-6.049, -3.801, 14.229], [-2.75, -2.853, 14.206], [-6.872, 5.246, 14.211], [-7.696, 1.915, 14.204], [-8.522, -1.42, 14.213], [-1.097, 3.814, 14.22], [-6.872, -7.133, 14.217], [-2.749, 9.532, 14.197], [-1.38, -1.422, 12.807], [-3.018, 4.288, 12.816], [-3.853, 0.958, 12.814], [-4.681, -2.38, 12.821], [-5.502, -5.704, 12.825], [-5.5, 6.666, 12.812], [-6.322, 3.341, 12.814], [-7.145, 0.006, 12.816], [-7.967, -3.329, 12.826], [-0.551, 1.918, 12.819], [-9.621, 2.397, 12.811], [-2.191, 7.622, 12.809], [0.0, 0.0, 9.874], [-1.649, 5.714, 9.874], [-2.474, 2.381, 9.874], [-3.299, -0.952, 9.874], [-4.124, -4.285, 9.874], [-4.124, 8.094, 9.874], [-4.948, 4.761, 9.874], [-5.773, 1.428, 9.874], [-6.598, -1.904, 9.874], [-7.422, -5.238, 9.874], [-8.247, 3.809, 9.874], [-9.072, 0.476, 9.874], [-1.924, 0.476, 8.478], [-3.574, 6.19, 8.478], [-4.398, 2.857, 8.478], [-5.223, -0.476, 8.478], [-6.048, -3.809, 8.478], [-2.749, -2.857, 8.478], [-6.872, 5.238, 8.478], [-7.697, 1.904, 8.478], [-8.522, -1.428, 8.478], [-1.1, 3.809, 8.478], [-6.872, -7.142, 8.478], [-2.749, 9.523, 8.478], [-1.374, -1.428, 7.08], [-3.024, 4.285, 7.08], [-3.849, 0.952, 7.08], [-4.673, -2.381, 7.08], [-5.498, -5.714, 7.08], [-5.498, 6.666, 7.08], [-6.323, 3.333, 7.08], [-7.147, 0.0, 7.08], [-7.972, -3.333, 7.08], [-0.55, 1.904, 7.08], [-9.621, 2.381, 7.08], [-2.199, 7.618, 7.08]]}}, {"contact_thickness": "2 layers", "contact_strains": [-0.0327, -0.0327], "area_A2": 9.42, "weight": 0.172, "values": {"electron_barrier_eV": 1.887, "hole_barrier_eV": -0.137, "work_function_of_slab_underside_eV": 5.899, "vacuum_level_change_on_adding_sheet_eV": -0.519, "rigid_work_of_separation_J_per_m2": 0.344, "spacing_between_outer_planes_A": 3.197}, "largest_force_eV_per_A": 0.002, "structure_from_learned_potential": {"cell_A": [[3.299, 0.0, 0.0], [-1.649, 2.857, 0.0], [0.0, 0.0, 29.597]], "symbols": ["W", "Se", "Se", "S", "Ti", "S", "S", "Ti", "S"], "positions_A": [[-0.024, 1.936, 20.931], [-0.023, 3.841, 22.596], [-0.021, 3.84, 19.267], [-0.016, 0.023, 16.066], [1.633, 0.975, 14.609], [-0.016, 1.927, 13.158], [0.0, 0.0, 9.913], [1.649, 0.952, 8.459], [0.0, 1.904, 7.0]]}, "structure_after_dft": {"cell_A": [[3.299, 0.0, 0.0], [-1.649, 2.857, 0.0], [0.0, 0.0, 29.597]], "symbols": ["W", "Se", "Se", "S", "Ti", "S", "S", "Ti", "S"], "positions_A": [[-0.017, 1.934, 20.829], [-0.017, 3.839, 22.495], [-0.017, 3.839, 19.163], [-0.006, 0.013, 15.966], [1.644, 0.965, 14.506], [-0.005, 1.917, 13.057], [0.0, 0.0, 10.117], [1.649, 0.952, 8.668], [0.0, 1.904, 7.211]]}}], "notes_on_the_results": {"notes": ["in the slab's own method the sheet's valence edge lies at +0.00 eV from the Fermi level, so with 0.1 eV of smearing holes enter that band and hold the Fermi level there; the hole barrier uses HSE06's edge with its spin–orbit shift, which lies at +0.12 eV from that one", "a negative hole barrier means that there is none, and its size is overstated, by up to 0.12 eV, since in the slab's own method, which has no spin–orbit coupling, that band begins to fill so much later"]}, "run_times": ["starting structure from the learned potential PET-MAD, 2 runs (9 to 111 atoms): 21 to 31 s each on 16 vCPUs (AMD EPYC).", "r²SCAN+rVV10 relaxation in our DFT code (111 atoms): 404 s on 60 vCPUs (AMD EPYC).", "r²SCAN+rVV10 single point in our DFT code (111 atoms): 120 s on 60 vCPUs (AMD EPYC).", "r²SCAN+rVV10 single points on the whole and its two parts in our DFT code (111 atoms): 77 s on 60 vCPUs (AMD EPYC).", "r²SCAN+rVV10 relaxation in our DFT code (9 atoms): 41 s on 16 vCPUs (AMD EPYC).", "r²SCAN+rVV10 single point in our DFT code (9 atoms): 24 s on 16 vCPUs (AMD EPYC).", "r²SCAN+rVV10 single points on the whole and its two parts in our DFT code (9 atoms): 21 s on 16 vCPUs (AMD EPYC)."]}